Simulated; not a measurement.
{"subject": "a clean grain boundary", "material": "Al (fcc)", "boundary": "Σ3 (55-1)/(117)[1-10] asymmetric tilt boundary", "method": "Plane-wave PAW DFT in our DFT code, at 0 K, without vibrations or spin–orbit coupling. The cell is a periodic bicrystal of 51 atoms, with two equivalent boundaries about 15 Å apart. r²SCAN relaxed its atoms (to 0.01 eV/Å, from a shaken start in place of the program's test for saddles) and its third vector, with the other two held at r²SCAN's bulk lattice. The boundary's energy is the bicrystal's excess over the perfect crystal, on the same k-points in the plane. The work of separation is the energy to part one boundary into two faces in the same repeat, so it has no plastic work and no larger reconstruction. The faces are as the cut leaves them, and may keep part of the boundary. r²SCAN relaxed the faces on a coarser mesh, and their energy is on the bicrystal's. The values in PBEsol and RPBE are single points on r²SCAN's structures, scaled evenly to each method's own bulk volume. The bicrystal's mesh has 528 k-points, a Gaussian smearing of 0.15 eV is extrapolated to none, and the smooth cutoff's middle is 450 eV in r²SCAN, 450 eV in PBEsol and 450 eV in RPBE. The search for lower electronic states was on for these energies.", "search": "Potentials only proposed the structures. 1,611 trials, many with annealing, varied the grains' slide and the boundary's number of atoms, in repeats of up to 2 coincidence cells. Most ran on the learned potential NEP89, and the learned potential PET-MAD ranked the best. The first two searches, which were independent, ended on the same energy. r²SCAN relaxed 2 candidates, and this is the lowest that ended soundly, or the simplest within 0.003 J/m² plus 0.7% of it. The cut is the weakest that the potential found among 27 flat and wavy ones, with the two weakest compared in r²SCAN.", "lab_check": "This sort missed its lab check, of clean boundaries in metals. The median of three of our higher-energy boundaries stood for a polycrystal. The energies were measured hot, and ours are at 0 K. Works of separation are unchecked.", "our_tests": "These are of samples from all our crystals. Of 62 boundaries searched again, about three times as long and from other seeds, 4 fell by 3 to 5% in energy and no other by over 1%. In 30, grains 1.7 times as thick changed the energy by 1.3% on average (at most 6.5%), and the excess volume by 0.03 Å (10% of its mean). Relaxing 13 again, with no symmetry and the program's own tolerances and test for saddles, left 12 within 0.5%, while one grain of the other transformed. On six, VASP's r²SCAN was within 3% of our DFT code's in the work of separation, and in the energy within 4%, or 0.003 J/m² for a twin of 0.02.", "geometry": {"disorientation_deg": 60.0, "lower_grain's_directions": {"x": "[1-10]", "y": "[-1 -1 -10]"}, "r²SCAN_lattice_constants_A": [3.995, 3.995, 3.995], "in_series": ["the misorientation of the (111) twin, on other planes through [1-10], at 43.3° (the plane's inclination to (111))"]}, "boundary_energy_J_m2": {"r²SCAN": 0.411, "PBEsol": 0.333, "RPBE": 0.298}, "work_of_separation_J_m2": {"r²SCAN": 1.84, "PBEsol": 1.98, "RPBE": 1.52}, "agreement": "The methods agree on the sign of the boundary's energy, and span 27% of r²SCAN's value. The methods agree on the sign of the work of separation, and span 25% of r²SCAN's value.", "r²SCAN_plain_faces": {"about": "r²SCAN relaxed the perfect crystal's slab, 14 Å thick or more and in its smallest repeat, at the flat cut on this plane that the potential found weakest. Where the grains' planes differ, it's the mean of their two slabs. The work to those faces is the work of that cleaving less the boundary's energy.", "work_of_cleaving_the_perfect_crystal_J_m2": 2.24, "work_of_separation_to_those_faces_J_m2": 1.83}, "r²SCAN_form": {"about": "A bond joins atoms within 3.41 Å. An atom is disturbed if its nearest shells, of twelve or more atoms, lie, as a root mean square, over a tenth of the shortest bond from their places in either grain. A hole's radius is the distance from its middle to the nearest nucleus. Counts are for one boundary.", "excess_volume_A3_per_A2": 0.24, "repeat_in_coincidence_cells": 1, "repeat's_area_A2": 28.5, "the_boundary's_plane_is": "no mirror or glide plane", "disturbed_atoms_per_nm2": 28.1, "net_bonds_missing_per_nm2": 3.5, "bonds_cut_in_separation_per_nm2": 49.1, "shortest_distances_A": {"bicrystal": {"Al–Al": 2.73}, "bulk": {"Al–Al": 2.82}}, "roomiest_hole's_radius_A": {"bicrystal": 2.13, "bulk": 2.0}}, "r²SCAN_sites": {"about": "The 12 most disturbed of the boundary's unlike sites, and then the bulk's.", "columns": ["element", "height_over_the_boundary_A", "in_each_repeat", "bonds", "shortest_bond_A", "mean_bond_A", "voronoi_volume_A3"], "rows": [["Al", 0.33, 1, 12, 2.73, 2.82, 15.6], ["Al", 1.24, 1, 11, 2.74, 2.83, 16.8], ["Al", -0.65, 1, 11, 2.74, 2.82, 16.5], ["Al", 2.0, 1, 11, 2.73, 2.78, 15.9], ["Al", -1.29, 1, 13, 2.82, 2.98, 17.9], ["Al", -1.31, 1, 11, 2.73, 2.78, 15.7], ["Al", 0.55, 1, 13, 2.75, 2.97, 17.5], ["Al", -2.8, 1, 12, 2.74, 2.87, 16.4], ["Al", -3.34, 1, 12, 2.75, 2.87, 16.7], ["Al", 2.37, 1, 12, 2.77, 2.85, 16.4], ["Al", -4.49, 1, 12, 2.76, 2.84, 16.1], ["Al", -2.37, 1, 12, 2.76, 2.82, 15.8], ["Al", "bulk", null, 12, 2.82, 2.82, 15.9]]}, "r²SCAN_structure": {"about": "The relaxed bicrystal, in Cartesian Å. One boundary lies at z = 14.50, and the other at about 2.", "cell": [[2.825, 0.0, 0.0], [1.412, 10.086, 0.0], [1.412, 3.769, 29.006]], "atoms": ["Al 3.53 6.57 0.10", "Al 0.71 3.89 0.87", "Al 0.71 1.23 1.55", "Al 2.12 8.20 1.77", "Al 3.53 5.89 2.75", "Al 2.12 3.50 3.39", "Al 3.53 9.85 3.41", "Al 2.12 7.61 4.47", "Al 0.71 1.58 4.91", "Al 3.53 5.36 5.45", "Al 3.53 9.41 6.11", "Al 2.12 3.28 6.59", "Al 2.12 7.19 7.20", "Al 0.71 1.11 7.72", "Al 3.53 5.04 8.30", "Al 3.53 8.98 8.88", "Al 2.12 2.90 9.40", "Al 2.12 6.81 10.02", "Al 2.12 10.76 10.49", "Al 3.53 4.73 11.16", "Al 3.53 8.50 11.70", "Al 2.12 2.48 12.14", "Al 2.12 10.32 13.19", "Al 2.12 6.59 13.21", "Al 3.53 4.20 13.86", "Al 3.53 11.97 14.84", "Al 3.53 8.85 15.05", "Al 3.53 6.19 15.74", "Al 3.53 3.52 16.51", "Al 2.12 10.71 16.88", "Al 2.12 8.00 17.41", "Al 2.12 5.29 18.07", "Al 2.12 2.44 18.63", "Al 3.53 9.78 19.14", "Al 3.53 7.05 19.72", "Al 3.53 4.25 20.29", "Al 4.94 11.56 20.85", "Al 2.12 8.81 21.40", "Al 2.12 6.04 21.96", "Al 2.12 3.27 22.52", "Al 3.53 10.59 23.09", "Al 3.53 7.82 23.65", "Al 3.53 5.05 24.21", "Al 4.94 12.38 24.76", "Al 2.12 9.60 25.33", "Al 2.12 6.81 25.90", "Al 2.12 4.08 26.48", "Al 3.53 11.41 26.98", "Al 3.53 8.56 27.54", "Al 3.53 5.86 28.20", "Al 4.94 13.23 28.74"]}, "run_times": ["search for the boundary's low forms, on the learned potential NEP89 (in LAMMPS) and the learned potential PET-MAD, 2 runs: 303 to 304 s each on 16 vCPUs (AMD EPYC, Intel Xeon).", "r²SCAN relaxation of the bulk, in our DFT code (1 atoms): 8 s on 16 vCPUs (AMD EPYC).", "r²SCAN relaxation of one form of the boundary, with single points of it and of the perfect crystal, in our DFT code, 2 runs (49 to 51 atoms): 501 to 554 s each on 16 vCPUs (AMD EPYC 9755, Intel Xeon).", "r²SCAN single points of the bicrystal and the perfect crystal, in our DFT code, in which at least one calculation stopped for want of memory: 583 s on 16 vCPUs (AMD EPYC).", "r²SCAN single points of the bicrystal and the perfect crystal, in our DFT code (51 atoms): 1,544 s on 32 vCPUs (Intel Xeon).", "search for the weakest cut, on the learned potential PET-MAD (51 atoms): 58 s on 16 vCPUs (AMD EPYC).", "r²SCAN relaxation and single point of the cleaved cell, in our DFT code, 4 runs (26 to 51 atoms): 52 to 453 s each on 16 vCPUs (AMD EPYC, Intel Xeon).", "PBEsol relaxation of the bulk, in our DFT code (1 atoms): 8 s on 16 vCPUs (AMD EPYC).", "PBEsol single points of the bicrystal and the perfect crystal, in our DFT code, in which at least one calculation stopped for want of memory: 167 s on 16 vCPUs (AMD EPYC).", "PBEsol single points of the bicrystal and the perfect crystal, in our DFT code (51 atoms): 42 s on one H100.", "PBEsol single point of the cleaved cell, in our DFT code (51 atoms): 108 s on 16 vCPUs (AMD EPYC).", "RPBE relaxation of the bulk, in our DFT code (1 atoms): 9 s on 16 vCPUs (AMD EPYC).", "RPBE single points of the bicrystal and the perfect crystal, in our DFT code, in which at least one calculation stopped for want of memory: 877 s on 16 vCPUs (Intel Xeon).", "RPBE single points of the bicrystal and the perfect crystal, in our DFT code (51 atoms): 52 s on one H100.", "RPBE single point of the cleaved cell, in our DFT code (51 atoms): 331 s on 16 vCPUs (Intel Xeon).", "search for the perfect crystal's weakest flat cut, on the learned potential PET-MAD (26 atoms): 25 s on 8 vCPUs (AMD EPYC)."]}